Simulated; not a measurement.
{"material": "amorphous SiO₂/largely crystalline HfO₂ with an oxide layer of 75% Sn and 25% Sc", "family": "dipole layers between amorphous silica and largely crystalline hafnia", "design": {"dopant": "Sc", "codopant": "Sn", "share": 75}, "added_cations_1e14_per_cm2": {"Sc": 1.81, "Sn": 5.44}, "method": "Learned potentials made this structure. NEP89 quenched the two films, and PET-MAD relaxed them, and then, with every mass set to 25 u, melted the middle of the stack at 5000 K, held it at 3200 K for 4.5 ps, cooled it to 1400 K in 9 ps and then to 100 K, and relaxed it. r²SCAN at 500 eV (PAW, Γ point, dipole correction) then relaxed it for up to 12 steps, towards 0.12 eV/Å. Atoms tagged 0 stayed where the potentials put them, and those tagged 2 moved as one body. The undoped stacks' and crystalline oxides' values were calculated beforehand in the DFT code, with the same PAW files. A threshold shift is the vacuum step of a blank, which is the same stack with a layer of HfO₂, less this stack's.", "check_against_measurements": "This method missed its check: for six elements, differences between mean shifts were 0.32 V off, where 0.25 was allowed and predicting no change gives 0.44. That supports a large change's direction, and not its size. The other quantities are unchecked. Measured with Sc alone, in other stacks: −0.05 V for a whole film of its oxide, with fixed charge taken out (Adachi et al., ECS Transactions 11(4), 157, 2007). No measured shift was compared for Sn.", "limits": "There is no silicon channel, gate metal or fixed charge, and the layer was put at the interface by hand. The potentials have no explicit long-range electrostatics. PET-MAD's energies favour large dipoles more than r²SCAN's do, so it probably exaggerates differences between layers. The slab's free faces can set its gap. The melt's height is fixed by an assumed volume for each oxide, which the added thickness mostly repeats.", "note": "This is one small glass. Its step scatters from glass to glass by 0.6 to 1.2 V, depending on the layer, so only the mean of many is a prediction. A state's shares are as the DFT code divides it among the atoms, and another division would give other shares.", "zero_of_the_shifts": "The blank only adds HfO₂ to HfO₂, which should shift nothing, yet its vacuum step lies 0.26 ± 0.05 V from that of the stack with no layer, for an unknown cause. So the zero of these shifts is unsure by about that much, and those from the blank were mostly more negative than the measured ones. This layer's mean shift is negative from the blank and positive from the stack with no layer, so the calculation doesn't show which way it moves a threshold.", "threshold_shift_of_all_cells_V": {"mean": -0.063, "standard_error": 0.071, "cells": 120, "mean_from_the_stack_with_no_layer": 0.221}, "r2SCAN": {"vacuum_step_hafnia_less_silica_eV": -2.21, "slab_gap_eV": 2.155, "highest_filled_state_shares": {"Si": 0.04, "O": 0.95, "Hf": 0.0, "Sc": 0.0, "Sn": 0.0}, "lowest_empty_state_shares": {"Si": 0.01, "O": 0.53, "Hf": 0.06, "Sc": 0.01, "Sn": 0.4}, "threshold_shift_V": 0.415, "largest_force_left_eV_per_angstrom": 3.08, "dopants": {"Sc": {"effective_coordination_number": 4.7, "oxygen_bond_angstrom": 2.092, "share_of_its_oxygens_on_Si": 0.22, "share_of_its_oxygens_on_Hf": 0.56}, "Sn": {"effective_coordination_number": 4.87, "oxygen_bond_angstrom": 2.016, "share_of_its_oxygens_on_Si": 0.29, "share_of_its_oxygens_on_Hf": 0.75}}, "Si_O_Si_bridges": 41, "oxygens_on_one_Si": 14, "O_O_bonds": 0}, "structure_from_the_learned_potentials": {"cell_angstrom": [10.5, 10.5, 29.0], "elements": "Si O O Si O O Si O O O O O O O O O O O Si Si O Si O O O O Si Si O O Si O O Si Si O Si O Si Si O O O O Si Si O O O O O O O Si Si O O O Si Si Si O O Si O O O Si O O O Si O O O O Hf O O O O Hf O O O O Hf O O O O O O Hf O Hf O O Hf O O O O Hf Hf Hf Hf Hf O Hf Hf Hf Hf O Hf Hf Hf O Hf O O O O Hf O Hf O O O O O O O O O O Hf O O Hf O Hf O O Sc Sn O Sn Sn O O O O O Sn O O Sn O O O Sc O Sn O O O", "tags": "00100110100011011001000010011011101100100111100001101101110010010111010111121121111211222212122221221222112121112122112211122111221212221122211211111111111111111111111", "positions_angstrom": [[9.808, 4.388, 5.951], [6.827, 3.411, 7.745], [0.93, 4.371, 12.511], [0.954, 9.727, 6.398], [6.502, 7.398, 5.402], [4.932, 6.551, 9.769], [2.932, 4.452, 8.992], [2.878, 5.903, 8.307], [8.511, 7.536, 9.724], [0.759, 0.532, 5.412], [5.803, 4.938, 5.954], [9.678, 7.114, 7.406], [6.657, 7.454, 11.56], [5.704, 1.841, 9.671], [9.866, 4.404, 7.566], [3.24, 8.432, 9.222], [2.075, 1.97, 13.745], [4.779, 7.23, 7.239], [6.358, 0.833, 6.386], [9.482, 1.674, 10.622], [8.28, 4.0, 5.556], [10.03, 7.358, 5.843], [0.396, 3.266, 5.458], [7.738, 0.859, 7.285], [6.422, 4.255, 10.227], [0.888, 8.255, 5.717], [6.811, 3.658, 6.148], [8.21, 7.101, 11.263], [4.744, 10.064, 10.613], [4.859, 0.7, 7.102], [0.195, 3.961, 8.901], [4.061, 7.849, 11.749], [2.799, 4.572, 16.064], [3.263, 0.778, 7.537], [5.821, 3.338, 9.039], [2.694, 4.608, 10.584], [3.914, 7.117, 8.582], [10.159, 9.804, 7.42], [10.399, 2.348, 16.336], [6.037, 6.415, 6.597], [4.265, 3.652, 8.564], [3.971, 3.406, 13.744], [7.036, 3.746, 12.894], [1.676, 3.727, 8.327], [5.218, 6.738, 11.376], [0.844, 1.93, 6.263], [7.196, 6.24, 7.756], [6.655, 10.052, 5.405], [10.175, 5.834, 5.276], [3.897, 1.796, 11.673], [0.213, 5.183, 9.969], [2.39, 1.992, 6.826], [1.469, 6.776, 11.614], [4.403, 1.111, 10.306], [7.415, 8.677, 5.799], [10.086, 0.806, 11.821], [10.493, 2.651, 9.838], [3.243, 1.022, 9.14], [9.21, 0.554, 7.932], [8.287, 7.394, 8.174], [3.612, 1.835, 13.293], [6.299, 2.237, 5.542], [8.869, 8.301, 5.155], [3.497, 9.034, 10.731], [10.222, 1.77, 7.463], [8.37, 5.484, 11.435], [8.318, 2.702, 11.036], [7.545, 4.065, 11.418], [7.6, 8.695, 7.442], [8.987, 0.565, 9.514], [2.43, 9.941, 7.066], [1.29, 5.239, 11.217], [1.086, 5.191, 18.088], [7.6, 8.214, 18.916], [6.102, 5.739, 20.168], [6.195, 9.004, 23.834], [8.025, 1.642, 19.712], [1.037, 2.334, 17.58], [2.697, 9.007, 23.836], [7.935, 0.225, 18.211], [4.534, 0.398, 18.246], [3.434, 6.71, 15.926], [6.417, 2.765, 19.546], [4.441, 6.601, 21.831], [2.582, 2.62, 19.607], [0.319, 3.614, 15.415], [4.44, 2.603, 23.408], [9.693, 6.565, 23.792], [0.943, 9.326, 22.022], [2.693, 3.752, 23.845], [2.679, 0.113, 20.152], [6.191, 1.31, 23.778], [2.343, 6.144, 14.194], [2.694, 10.441, 22.302], [0.936, 1.355, 21.822], [6.195, 10.442, 22.305], [4.439, 1.351, 21.822], [2.714, 10.374, 16.442], [9.695, 10.445, 22.308], [9.695, 9.009, 23.84], [9.682, 10.479, 20.203], [4.444, 9.324, 22.016], [7.944, 1.354, 21.826], [4.445, 7.857, 23.412], [9.458, 9.267, 18.53], [0.954, 6.316, 19.726], [0.941, 2.603, 23.412], [5.809, 4.546, 17.17], [6.188, 3.752, 23.835], [4.26, 6.655, 19.696], [0.924, 1.361, 19.587], [2.954, 9.449, 18.394], [7.946, 7.858, 23.413], [9.639, 5.421, 20.266], [6.192, 5.192, 22.311], [2.692, 5.193, 22.318], [7.949, 6.29, 19.499], [4.452, 3.206, 18.027], [0.944, 7.859, 23.417], [9.691, 1.313, 23.783], [4.239, 5.854, 17.859], [10.002, 7.33, 18.648], [5.297, 5.844, 15.484], [9.693, 5.195, 22.319], [7.947, 6.603, 21.83], [1.875, 3.97, 14.206], [2.72, 5.34, 20.24], [6.296, 10.011, 16.339], [7.944, 4.077, 22.025], [7.948, 9.326, 22.02], [7.505, 5.305, 17.89], [2.694, 6.564, 23.788], [9.453, 9.263, 16.558], [2.689, 1.31, 23.773], [0.943, 4.079, 22.03], [6.197, 6.562, 23.783], [2.227, 7.901, 13.043], [4.249, 8.399, 16.994], [4.439, 4.074, 22.02], [7.942, 2.606, 23.412], [9.691, 3.754, 23.844], [4.611, 1.815, 19.639], [6.248, 0.256, 20.2], [0.939, 6.606, 21.834], [8.296, 0.421, 15.963], [2.515, 3.782, 17.885], [3.691, 8.306, 14.476], [4.443, 9.876, 15.519], [5.626, 4.478, 14.01], [0.887, 10.12, 18.278], [1.626, 7.673, 16.536], [10.487, 0.937, 15.516], [4.498, 0.711, 14.041], [2.249, 9.462, 11.613], [9.639, 9.762, 12.944], [5.016, 5.58, 12.429], [0.732, 9.018, 13.929], [6.15, 9.599, 18.399], [8.24, 10.385, 14.093], [9.169, 7.993, 12.184], [9.792, 2.5, 19.762], [0.9, 9.707, 15.913], [8.881, 2.249, 16.864], [10.497, 6.328, 16.551], [4.778, 8.535, 19.423], [6.245, 3.465, 15.636], [2.359, 7.744, 19.384]]}, "structure_after_r2SCAN": {"cell_angstrom": [10.5, 10.5, 29.0], "elements": "Si O O Si O O Si O O O O O O O O O O O Si Si O Si O O O O Si Si O O Si O O Si Si O Si O Si Si O O O O Si Si O O O O O O O Si Si O O O Si Si Si O O Si O O O Si O O O Si O O O O Hf O O O O Hf O O O O Hf O O O O O O Hf O Hf O O Hf O O O O Hf Hf Hf Hf Hf O Hf Hf Hf Hf O Hf Hf Hf O Hf O O O O Hf O Hf O O O O O O O O O O Hf O O Hf O Hf O O Sc Sn O Sn Sn O O O O O Sn O O Sn O O O Sc O Sn O O O", "tags": "00100110100011011001000010011011101100100111100001101101110010010111010111121121111211222212122221221222112121112122112211122111221212221122211211111111111111111111111", "positions_angstrom": [[9.808, 4.388, 5.951], [6.827, 3.411, 7.745], [0.741, 4.43, 12.441], [0.954, 9.727, 6.398], [6.502, 7.398, 5.402], [4.904, 6.524, 9.763], [2.93, 4.461, 8.999], [2.878, 5.903, 8.307], [8.492, 7.535, 9.739], [0.759, 0.532, 5.412], [5.803, 4.938, 5.954], [9.678, 7.114, 7.406], [6.546, 7.548, 11.51], [5.686, 1.85, 9.698], [9.866, 4.404, 7.566], [3.246, 8.445, 9.213], [1.923, 2.072, 13.688], [4.779, 7.23, 7.239], [6.358, 0.833, 6.386], [9.453, 1.727, 10.579], [8.28, 4.0, 5.556], [10.03, 7.358, 5.843], [0.396, 3.266, 5.458], [7.738, 0.859, 7.285], [6.368, 4.286, 10.216], [0.888, 8.255, 5.717], [6.811, 3.658, 6.148], [8.088, 7.137, 11.253], [4.704, 10.097, 10.689], [4.859, 0.7, 7.102], [0.187, 3.932, 8.87], [3.925, 7.8, 11.707], [2.188, 4.843, 16.064], [3.263, 0.778, 7.537], [5.816, 3.335, 9.024], [2.611, 4.695, 10.595], [3.914, 7.117, 8.582], [10.159, 9.804, 7.42], [10.007, 2.725, 16.351], [6.037, 6.415, 6.597], [4.265, 3.652, 8.564], [3.807, 3.498, 13.722], [7.005, 3.642, 12.866], [1.684, 3.723, 8.35], [5.147, 6.748, 11.355], [0.844, 1.93, 6.263], [7.196, 6.24, 7.756], [6.655, 10.052, 5.405], [10.175, 5.834, 5.276], [3.794, 1.89, 11.615], [0.106, 5.179, 9.915], [2.39, 1.992, 6.826], [1.232, 6.854, 11.558], [4.369, 1.134, 10.299], [7.415, 8.677, 5.799], [9.978, 0.898, 11.856], [10.542, 2.641, 9.848], [3.222, 1.004, 9.146], [9.21, 0.554, 7.932], [8.287, 7.394, 8.174], [3.462, 1.925, 13.208], [6.299, 2.237, 5.542], [8.869, 8.301, 5.155], [3.476, 9.05, 10.708], [10.222, 1.77, 7.463], [8.257, 5.537, 11.516], [8.302, 2.788, 10.928], [7.489, 4.092, 11.391], [7.6, 8.695, 7.442], [8.979, 0.577, 9.52], [2.43, 9.941, 7.066], [1.166, 5.307, 11.135], [0.707, 5.052, 18.168], [7.439, 8.29, 18.657], [5.831, 5.794, 19.903], [5.91, 9.091, 23.586], [7.778, 1.756, 19.439], [0.794, 2.549, 17.4], [2.412, 9.094, 23.588], [7.674, 0.295, 17.975], [4.29, 0.394, 17.994], [3.397, 6.706, 15.677], [6.137, 2.878, 19.132], [4.156, 6.688, 21.583], [2.342, 2.676, 19.515], [-0.218, 4.233, 15.508], [4.155, 2.691, 23.159], [9.408, 6.652, 23.544], [0.658, 9.413, 21.774], [2.408, 3.839, 23.597], [2.448, 0.187, 19.885], [5.906, 1.398, 23.53], [2.403, 6.078, 13.916], [2.409, 10.528, 22.054], [0.65, 1.443, 21.574], [5.91, 10.529, 22.057], [4.154, 1.438, 21.574], [2.469, 10.42, 16.178], [9.41, 10.532, 22.06], [9.41, 9.096, 23.592], [9.433, 10.536, 19.898], [4.159, 9.411, 21.768], [7.659, 1.442, 21.578], [4.16, 7.945, 23.164], [9.251, 9.336, 18.16], [0.671, 6.512, 19.562], [0.656, 2.69, 23.164], [5.715, 4.285, 17.186], [5.903, 3.839, 23.587], [4.024, 6.712, 19.457], [0.637, 1.438, 19.395], [2.688, 9.538, 18.141], [7.661, 7.945, 23.165], [9.363, 5.631, 20.022], [5.906, 5.279, 22.063], [2.407, 5.28, 22.07], [7.672, 6.375, 19.256], [4.105, 3.019, 17.689], [0.659, 7.947, 23.169], [9.406, 1.4, 23.535], [4.014, 5.657, 17.715], [9.853, 7.315, 18.072], [5.142, 5.743, 15.388], [9.408, 5.282, 22.071], [7.662, 6.691, 21.582], [1.754, 4.077, 14.035], [2.413, 5.448, 19.97], [6.039, 10.006, 16.164], [7.659, 4.165, 21.777], [7.662, 9.414, 21.772], [7.339, 5.345, 17.673], [2.409, 6.652, 23.54], [9.21, 9.657, 16.243], [2.404, 1.397, 23.525], [0.658, 4.166, 21.782], [5.912, 6.649, 23.535], [2.009, 8.004, 12.927], [3.869, 8.348, 16.802], [4.154, 4.162, 21.772], [7.656, 2.693, 23.164], [9.406, 3.842, 23.596], [4.313, 1.784, 19.408], [5.972, 0.391, 19.942], [0.654, 6.693, 21.586], [7.885, 0.734, 15.771], [2.34, 3.922, 17.914], [3.56, 8.336, 14.3], [4.214, 9.91, 15.338], [5.588, 4.418, 13.924], [0.658, 10.225, 17.981], [1.228, 7.546, 15.945], [10.132, 1.524, 15.261], [4.351, 0.815, 13.964], [2.22, 9.523, 11.577], [9.345, 9.858, 12.843], [5.064, 5.576, 12.406], [0.525, 9.259, 13.787], [5.953, 9.664, 18.226], [7.95, 10.569, 13.958], [8.993, 8.037, 12.248], [9.541, 2.593, 19.592], [0.568, 10.25, 15.594], [8.549, 2.502, 16.969], [10.78, 5.871, 16.456], [4.604, 8.565, 19.193], [6.124, 3.341, 15.567], [2.102, 7.824, 19.053]]}, "run_times": ["melt and quench of 2 cells with the learned potential PET-MAD, 64 runs (167 atoms): 2,119 to 5,516 s each on 4 vCPUs (AMD EPYC, Intel Xeon).", "r²SCAN relaxation, 127 runs (167 atoms): 116 to 1,240 s each on 16 vCPUs (AMD EPYC, Intel Xeon).", "HSE06 single point, 4 runs (167 atoms): 439 to 842 s each on 16 vCPUs (AMD EPYC, Intel Xeon)."]}